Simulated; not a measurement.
{"formula": "MgInGaTe4", "space_group": "I-4", "property": "spin–orbit splittings at the band edges", "method": {"name": "r²SCAN with spin–orbit coupling", "program": "dft", "known_error": "In our tests on 11 semiconductors with no atom heavier than tellurium, r²SCAN's split-off energies were typically 5% under the measured ones (in Carrier and Wei, arXiv:cond-mat/0403409), while its gaps are usually too narrow, and its spin splittings have had only one test against measurement (Sakano et al., arXiv:1205.3005)."}, "notes": ["The bands, and so the gap, were made self-consistent with spin–orbit coupling, with no atom moved.", "Coordinates of k are in the reciprocal axes of the conventional cell.", "The remaining notes are on the crystal's structure and ground state.", "The gap in r²SCAN+rVV10 is typically 20 to 30% too narrow, by our tests.", "With spin–orbit coupling a gap in r²SCAN+rVV10 is usually too narrow, so it needn't be nearer the real one than the gap without."], "values": {"r²SCAN_gap_without_the_coupling_eV": 1.75, "r²SCAN_gap_with_the_coupling_eV": 1.5, "valence_top_at": "Γ", "conduction_bottom_at": "zone-boundary point k = (0, 0, 1)", "valence_split_off_energy_eV": 0.8, "valence_spin_splitting_meV": 0, "valence_spin_splitting_coefficient_α_eV_Å": 0.18, "conduction_spin_splitting_meV": 0, "conduction_spin_splitting_coefficient_α_eV_Å": 0.14}, "structure": {"cell": {"a": 6.189, "c": 12.177}, "sites": [["Mg", "2a", 0, 0, 0], ["In", "2c", 0, 0.5, 0.25], ["Ga", "2b", 0, 0, 0.5], ["Te", "8g", 0.2128, 0.2621, 0.6313]], "relaxed_in": "r²SCAN+rVV10", "starting_structure": "a calculated one, made by putting other elements into a structure from the Materials Project or the Crystallography Open Database and relaxing it with the learned potential PET-OMat"}, "ground_state": {"method": "r²SCAN+rVV10", "program": "dft", "energy_above_hull_meV_per_atom": 0, "magnetic_order": "none"}, "notes_on_the_results": {"notes": ["Without the coupling, the valence edge at Γ has three levels within 8.1 meV. With it, the second pair of levels there lies 4.5 meV lower than the first, and the third 798 meV lower. That fits one threefold level which the crystal field has split, with a split-off energy of 796 meV, though the levels' orbitals weren't examined.", "Without the coupling, the conduction edge isn't a threefold level that lies clear of the other bands, so it gets no split-off energy.", "Spins at the valence edge: the band's two branches lie within 1 meV of each other. Near Γ they part by 2αk, with a linear coefficient α of 0.18 eV Å across [0 0 1] and next to nothing along it. The two branches carry next to no spin. What they have is about 4% of a full spin, and its share on one axis, 50%, doesn't count.", "Spins at the conduction edge: the band's two branches lie within 1 meV of each other. Near the zone-boundary point k = (0, 0, 1) they part by 2αk, with a linear coefficient α of 0.14 eV Å across [0 0 1] and next to nothing along it. The spins turn the opposite way to k as k goes round the point, in Dresselhaus's pattern. Their component along any one axis makes up at most 50% of their squared length, with each direction of k weighted by its splitting squared. Rashba's pattern makes up 0% of the spins' squared length, with the same weights."]}, "run_times": {"this_property": ["r²SCAN single point, 2 runs (7 atoms): 4 s (36 k-points) and 10 s (200 k-points) on 4 vCPUs (AMD EPYC 9R45).", "r²SCAN single point with band energies, 2 runs (7 atoms, 36 k-points): 13 s (bands at 62 k-points) and 16 s (bands at 27 k-points) on 4 vCPUs (AMD EPYC).", "r²SCAN+SOC single point with band energies (7 atoms, 36 k-points, with a search for the band edges over many further k-points): 25 s on 16 vCPUs (AMD EPYC).", "Together these used 9.5 vCPU-minutes."]}}